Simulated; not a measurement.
{"formula": "Ag3AuS2", "space_group": "R32", "property": "relaxed structure and formation energy", "method": {"name": "r²SCAN", "program": "dft", "known_error": "On compounds other than oxides and halides in our tests, it missed measured formation enthalpies by 0.06 eV per atom and volumes by 1.6% on average."}, "notes": ["A learned potential took the relaxation's first steps, and DFT finished it. No distortion of lower symmetry was looked for, except any that an order of spins or orbitals brings, so the crystal may be unstable against one.", "The values with spin–orbit coupling rest on a further run, with no atom moved. All the others leave it out.", "The hull is built from a list of measured and predicted phases of these elements, in the same method. Most of those were relaxed by a learned potential and then loosely by DFT, which in a few left the potential's cell as it was.", "In our tests the cohesive energies of 22 transition metals missed by 0.4 eV per atom on average, and a compound carries its elements' errors in proportion.", "The formation energy is relative to fcc Ag, fcc Au and orthorhombic S₈.", "r²SCAN puts Cu's and Ag's filled d levels too high, so such a compound's gap is typically 0.6 to 1.1 eV too narrow, and can close."], "values": {"formation_energy_eV_per_atom": -0.115, "energy_above_hull_meV_per_atom": 15, "cohesive_energy_eV_per_atom": 3.11, "band_gap_eV": 1.4, "gap_is_direct": false, "least_direct_gap_eV": 1.75, "density_g_per_cm3": 6.81, "volume_Å3_per_atom": 23.77, "magnetic_order": "none", "formation_energy_with_spin_orbit_eV_per_atom": -0.111, "band_gap_with_spin_orbit_eV": 1.39, "least_direct_gap_with_spin_orbit_eV": 1.69, "dimensions_of_bonding": 3, "is_polar": false, "nearest_neighbours_Å": {"Au–S": 2.3, "Ag–S": 2.41}, "neighbours": {"Ag": "2 S at 2.41 Å (140° apart), 2 Ag at 2.96 Å and 1 Au at 2.98 Å", "Au": "2 S at 2.30 Å (180° apart) and 3 Ag at 2.98 Å", "S": "1 Au at 2.30 Å and 3 Ag at 2.41 Å [SAuAg₃ tetrahedron, angles 103 to 115°]"}, "lowest_mixture_of_other_formulas": [{"formula": "Ag2S", "space_group": "Cmcm", "share_of_atoms": 0.75, "formation_energy_eV_per_atom": -0.125, "structure_is_from": "the Materials Project"}, {"formula": "Au2S", "space_group": "Pn-3m", "share_of_atoms": 0.25, "formation_energy_eV_per_atom": -0.112, "structure_is_from": "the Materials Project"}], "energy_above_that_mixture_meV_per_atom": 7}, "measured": ["Measured on Ag3AuS2 (uytenbogaardtite, R-3c): density 8.3 g/cm³.", "Measured on Ag3AuS2 (uytenbogaardtite, R-3c): density 8.45 g/cm³ (calculated from cell, X-ray).", "Measured on Ag3AuS2 (P4132): volume 19.13 Å³/atom (diffraction)."], "structure": {"cell": {"a": 7.599, "c": 8.558}, "sites": [["Ag", "9d", 0.6073, 0, 0], ["Au", "3a", 0, 0, 0], ["S", "6c", 0, 0, 0.2684]], "relaxed_in": "r²SCAN", "before_relaxation": {"source": "a calculated one from the Alexandria database", "space_group": "R32", "cell": {"a": 7.674, "c": 8.697}, "sites": [["Ag", "9d", 0.6006, 0, 0], ["Au", "3a", 0, 0, 0], ["S", "6c", 0, 0, 0.2663]]}}, "notes_on_the_results": {"notes": ["The crystal lies 15 meV per atom above another structure of this formula, one from the Materials Project in space group I4_132. That structure has a formation energy of −0.130 eV per atom and 19.5 Å³ per atom, and is listed with 48 atoms in its primitive cell. On its own mesh of k-points, that structure's gap is 0.6 eV in r²SCAN (a full calculation, which looks between those k-points, may find it up to 1 eV narrower, or closed). The Materials Project or the COD lists a sample in that space group.", "No moments survive from a start with parallel spins.", "The band gap is indirect, from a point near k = (0, 0, 0.63) to a point near k = (0.11, 0, 0). The least direct gap lies at a point near k = (0.01, 0.08, 0.06). Here k is in the reciprocal axes of the conventional cell."]}, "run_times": {"relaxation_and_ground_state": ["The learned potential PET-MAD, first guess at the structure, which DFT may not use (6 atoms): 9 s on 4 vCPUs (AMD EPYC).", "r²SCAN single point, 3 runs (6 atoms): from 3 s (54 k-points) to 23 s (7×7×7 k-mesh) on 4 vCPUs (Intel Xeon), summing to 46 s.", "r²SCAN relaxation (6 atoms, 80 k-points, 6 steps): 60 s on 4 vCPUs (Intel Xeon).", "r²SCAN single point with band energies, 5 runs (6 atoms, 80 k-points): from 7 s (bands at 9 k-points) to 28 s (bands at 70 k-points) on 4 vCPUs (Intel Xeon), summing to 60 s.", "r²SCAN+SOC single point with band energies (6 atoms, 54 k-points, bands at 12 k-points): 27 s on 4 vCPUs (Intel Xeon).", "Together these used 13 vCPU-minutes."]}}